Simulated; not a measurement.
{"formula": "LiTlTc2O8", "space_group": "C2/m", "property": "refractive index and optical absorption", "method": {"name": "r²SCAN by independent particles, moved to HSE06's gap, without excitons, local fields, phonons or spin–orbit coupling", "program": "dft", "known_error": "In our tests on 54 crystals with direct gaps over 1.2 eV, it missed the refractive index measured below the gap by 3% on average, while Abbe numbers were about a quarter too high, and absorption near the edge was often only half the measured."}, "notes": ["If p, d or f levels of Tl form a band edge, spin–orbit coupling mixes them, which can brighten a weak or forbidden transition, though not one that parity forbids, and can shrink the spread between polarisations.", "The onsets share the error of HSE06's gap. In our tests on 25 oxides of early transition metals to which it gave 2 to 4 eV, HSE06 missed the measured gap, mostly an edge of absorption, by 0.4 eV on average, and was usually too wide.", "Coordinates of k are in the reciprocal axes of the conventional cell.", "The remaining notes are on the crystal's structure and ground state.", "The gap in r²SCAN is typically 20 to 30% too narrow, by our tests."], "structure": {"cell": {"a": 8.779, "b": 5.864, "c": 7.832, "beta": 96.57}, "sites": [["Li", "2a", 0, 0, 0], ["Tl", "2c", 0, 0, 0.5], ["Tc", "4i", 0.3809, 0, 0.2096], ["O", "4i", 0.232, 0, 0.0504], ["O", "4i", 0.3165, 0, 0.4082], ["O", "8j", 0.0094, 0.2593, 0.8075]], "relaxed_in": "r²SCAN", "starting_structure": "a calculated one from the Alexandria database"}, "values": {"refractive_index_at_long_wavelengths": 2.04, "electronic_permittivity": 4.18, "refractive_index_at_589_nm": 2.13, "refractive_index_at_589_nm_by_polarisation": {"at 13° from a": 2.08, "at 19° from c": 2.13, "along b": 2.16}, "birefringence_at_long_wavelengths": 0.063, "birefringence_at_589_nm": 0.079, "abbe_number": 17, "onset_of_direct_absorption_at_1_per_μm_eV": 4.03, "onset_above_band_gap_eV": 0.26, "onset_of_direct_absorption_at_10_per_μm_eV": 4.2, "direct_absorption_at_589_nm_per_μm": 0, "efficiency_of_an_ideal_solar_cell_0.5_μm_thick_by_direct_absorption_percent": 0.0}, "ground_state": {"method": "r²SCAN", "program": "dft", "energy_above_hull_meV_per_atom": 10, "magnetic_order": "none"}, "notes_on_the_results": {"notes": ["Every transition is moved up by 0.75 eV, which makes the least direct gap 4.03 eV, as in HSE06. The band gap in HSE06 is 3.76 eV, and without phonons nothing is absorbed between the two.", "The transition across r²SCAN's least direct gap, at a point near k = (1.02, 0.02, −0.37), is weak: its Kane energy 2|p|²/m is 0.46 eV, as a mean over polarisations. No transition at that point up to 3.0 eV higher has a mean Kane energy of 1 eV.", "Some polarisation reaches 1 per μm at 4.03 eV, and at 4.14 eV all of them do, a spread of 0.11 eV. The first polarisation lies along b and the last at 39° from a, 90° apart.", "Up to 11 eV, the mean ε₂, smoothed by 0.1 eV, has peaks of 8.6 at 5.2 eV, 6.1 at 7.5 eV and 7.0 at 8.7 eV."]}, "run_times": {"this_property": ["HSE06 single point with band energies (12 atoms, 30 k-points, bands at 5 k-points): 13 s on 16 vCPUs (Intel Xeon).", "r²SCAN single point with independent-particle optics (12 atoms, 96 k-points, 48-point k-mesh for the optics, 98 bands, k·p interpolation between the k-points): 61 s on 4 vCPUs (Intel Xeon).", "r²SCAN single point with independent-particle optics (12 atoms, 96 k-points, 1 k-point for the optics, 31 empty bands): 24 s on 4 vCPUs (Intel Xeon).", "Together these used 9.1 vCPU-minutes."]}}